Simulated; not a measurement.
{"material": "amorphous Sn₀.₆Sc₀.₄O₁.₈ on SiGe₃", "family": "amorphous insulators on silicon, germanium and other cubic channels", "design": {"channel": "SiGe3", "host": "Sn", "guest": "Sc", "share": 0.4, "nitrogen": 0}, "what": "one periodic stack of amorphous Sn₀.₆Sc₀.₄O₁.₈ and SiGe₃(001), with two interfaces", "formula": "Sc18Sn27Ge64O97Si24", "method": "A stack is periodic, with two abrupt interfaces on SiGe₃(001), and has no native oxide, interlayer, hydrogen or fixed charge. The insulator has just enough extra anions to take the electrons of the faces' cut bonds. The channel is an unstrained, ordered cell of eight atoms, and not a random alloy. The insulator was melted and quenched between the faces by the learned potential PET-MAD, with every mass set to 25 u, under restraints that keep the channel whole, its back bonds free of anions, the anions apart and the film unpolarised. Then r²SCAN relaxed it for up to about eight steps at one k-point, with the channel's inner planes held, and lined up the two sides by the potentials at their atoms. The insulator's edges are medians over 6 cells of the glass alone, which PET-MAD quenched and r²SCAN relaxed. They are from PBE0 with 1/ε∞ of exact exchange, in one snapshot of PET-MAD's zero-point and 300 K vibrations. The channel's edges are HSE06's at r²SCAN's lattice, with the valence edge raised as spin–orbit coupling raises r²SCAN's. The code is our DFT code, but for the channel's lattice and spin–orbit shift and the glass's ε∞, which are VASP's.", "check_against_measurements": {"summary": "This method failed its check, against internal photoemission from one group on 12 channels and photoemission from seven groups on silicon. Between channels, a change in the insulator's conduction edge over the channel's valence edge was 0.68 eV off (root mean square), where 0.5 was allowed and predicting no change gives 0.70. A change of insulator was 0.69 eV off for electrons, against 0.64, and 0.87 for holes, against 0.92. Without silica, both were about twice as far off as predicting no change. Against internal photoemission, the conduction edges of insulators other than silica lay 0.5 eV too low on silicon, on average, and 0.5 eV too high on germanium. Barriers for holes were 0.7 eV too high on average, and Al₂O₃'s and HfO₂'s on silicon 0.9 to 2.3 eV too high. Nine of the alloy channels weren't compared, SiGe among them. The channel's gap, which the barrier for electrons subtracts, is unchecked, as are the density, the permittivity and the bonds.", "properties": {}}, "caveats": ["The potential feels no long-range field, and it sets where the ions near the interface end up, and so the interface's dipole. Melting eight pairs again in r²SCAN moved their mean barriers by up to 0.7 eV, and the standard errors leave that out.", "A stack has a gap if r²SCAN gives it over 0.3 eV at its one k-point. The others are averaged in, and the mean is unsound if they are the majority.", "By our own rule, a cell is partly crystallised if its cations' strongest Bragg peak is over half a perfect crystal's. Glassy ones have 0.15 to 0.4 of it, and some lie between.", "The hybrid's gaps of these glasses can miss those of real films by about 2 eV either way. Silica's is 9.9 eV against a measured 8.9 (Afanas'ev and Stesmans, 2000)."], "this_stack": {"electron_barrier_ev": null, "hole_barrier_ev": null, "r2scan_gap_at_one_k_point_ev": 0.13}, "mean_of_all_stacks": {"electron_barrier_ev": null, "hole_barrier_ev": null, "percent_with_a_gap": 10.0}, "partly_crystallised": false, "strongest_bragg_peak_of_the_cations": 0.317, "mean_atom_of_the_channel_faces": {"bonds_to_insulator_anions": 2.188, "bonds_to_insulator_cations": 0.0, "bonds_along_the_face": 0.0, "share_with_under_four_bonds": 0.0}, "largest_force_left_ev_angstrom": 0.03, "quench_ps": 14.7, "structure_from_learned_potential": {"lattice_angstrom": [[11.229, 0.0, 0.0], [0.0, 11.229, 0.0], [0.0, 0.0, 31.764]], "sites_fractional": [["Ge", 0.0248, 0.0341, 0.4417], ["Ge", 0.2679, 0.2515, 0.4467], ["Ge", 0.9874, 0.4703, 0.4447], ["Ge", 0.2518, 0.7671, 0.4341], ["Ge", 0.4735, 0.9624, 0.4405], ["Ge", 0.7582, 0.2715, 0.4401], ["Ge", 0.4818, 0.4757, 0.449], ["Ge", 0.7536, 0.7376, 0.447], ["Ge", 0.3775, 0.12, 0.3979], ["Ge", 0.3783, 0.6201, 0.4002], ["Ge", 0.8697, 0.126, 0.398], ["Ge", 0.8873, 0.6249, 0.4003], ["Si", 0.1322, 0.3673, 0.3998], ["Si", 0.128, 0.8929, 0.3937], ["Si", 0.6224, 0.3852, 0.398], ["Si", 0.6292, 0.8651, 0.4], ["Si", 0.2533, 0.0068, 0.3519], ["Si", 0.2486, 0.4978, 0.3563], ["Si", 0.7465, 0.9958, 0.356], ["Si", 0.7515, 0.505, 0.3557], ["Ge", 0.0013, 0.2514, 0.3548], ["Ge", 0.0036, 0.7561, 0.3547], ["Ge", 0.5035, 0.2526, 0.3551], ["Ge", 0.502, 0.7476, 0.355], ["Ge", 0.1264, 0.1236, 0.3093], ["Ge", 0.3736, 0.3764, 0.3093], ["Ge", 0.1264, 0.6236, 0.3093], ["Ge", 0.3736, 0.8764, 0.3093], ["Ge", 0.6264, 0.1236, 0.3093], ["Ge", 0.8736, 0.3764, 0.3093], ["Ge", 0.6264, 0.6236, 0.3093], ["Ge", 0.8736, 0.8764, 0.3093], ["Ge", 0.0014, 0.9986, 0.2641], ["Ge", 0.2486, 0.2514, 0.2641], ["Ge", 0.0014, 0.4986, 0.2641], ["Ge", 0.2486, 0.7514, 0.2641], ["Ge", 0.5014, 0.9986, 0.2641], ["Ge", 0.7486, 0.2514, 0.2641], ["Ge", 0.5014, 0.4986, 0.2641], ["Ge", 0.7486, 0.7514, 0.2641], ["Ge", 0.3736, 0.1236, 0.22], ["Ge", 0.3736, 0.6236, 0.22], ["Ge", 0.8736, 0.1236, 0.22], ["Ge", 0.8736, 0.6236, 0.22], ["Si", 0.1264, 0.3764, 0.22], ["Si", 0.1264, 0.8764, 0.22], ["Si", 0.6264, 0.3764, 0.22], ["Si", 0.6264, 0.8764, 0.22], ["Si", 0.2486, 0.9986, 0.1768], ["Si", 0.2486, 0.4986, 0.1768], ["Si", 0.7486, 0.9986, 0.1768], ["Si", 0.7486, 0.4986, 0.1768], ["Ge", 0.0014, 0.2514, 0.1768], ["Ge", 0.0014, 0.7514, 0.1768], ["Ge", 0.5014, 0.2514, 0.1768], ["Ge", 0.5014, 0.7514, 0.1768], ["Ge", 0.1264, 0.1236, 0.1326], ["Ge", 0.3736, 0.3764, 0.1326], ["Ge", 0.1264, 0.6236, 0.1326], ["Ge", 0.3736, 0.8764, 0.1326], ["Ge", 0.6264, 0.1236, 0.1326], ["Ge", 0.8736, 0.3764, 0.1326], ["Ge", 0.6264, 0.6236, 0.1326], ["Ge", 0.8736, 0.8764, 0.1326], ["Ge", 0.0051, 0.0034, 0.0841], ["Ge", 0.248, 0.248, 0.0859], ["Ge", 0.0026, 0.5, 0.0863], ["Ge", 0.2476, 0.7514, 0.0854], ["Ge", 0.5099, 0.9956, 0.0871], ["Ge", 0.7505, 0.2459, 0.0864], ["Ge", 0.5002, 0.5024, 0.0873], ["Ge", 0.7536, 0.7462, 0.0866], ["Ge", 0.3759, 0.1098, 0.0427], ["Ge", 0.3728, 0.6217, 0.0404], ["Ge", 0.8727, 0.1215, 0.038], ["Ge", 0.869, 0.617, 0.0403], ["Si", 0.1359, 0.3867, 0.0432], ["Si", 0.1356, 0.8826, 0.0387], ["Si", 0.6268, 0.3771, 0.046], ["Si", 0.6445, 0.879, 0.0425], ["Si", 0.2735, 0.9289, 0.9807], ["Si", 0.3065, 0.4752, 0.9864], ["Si", 0.7791, 0.9705, 0.9922], ["Si", 0.7528, 0.4759, 0.9971], ["Ge", 0.9792, 0.286, 0.0012], ["Ge", 0.9895, 0.7645, 0.0004], ["Ge", 0.4928, 0.2585, 0.0028], ["Ge", 0.4964, 0.7775, 0.0003], ["O", 0.2535, 0.0304, 0.6252], ["Sc", 0.1925, 0.0482, 0.6844], ["O", 0.8184, 0.614, 0.8153], ["O", 0.8304, 0.8011, 0.5918], ["Sn", 0.3306, 0.0925, 0.9013], ["O", 0.5622, 0.3502, 0.6315], ["Sn", 0.4329, 0.8391, 0.8944], ["Sn", 0.255, 0.6239, 0.8325], ["Sn", 0.6722, 0.5581, 0.5245], ["O", 0.232, 0.6174, 0.7204], ["O", 0.1035, 0.5433, 0.8051], ["O", 0.9123, 0.3071, 0.7412], ["O", 0.515, 0.4705, 0.5047], ["O", 0.3278, 0.2226, 0.4981], ["Sc", 0.2195, 0.6606, 0.9304], ["O", 0.3156, 0.7483, 0.788], ["Sc", 0.2705, 0.7534, 0.6764], ["O", 0.2582, 0.0572, 0.9582], ["O", 0.7195, 0.0239, 0.9509], ["Sc", 0.4223, 0.9426, 0.6279], ["O", 0.0115, 0.3439, 0.8723], ["O", 0.5876, 0.8492, 0.6159], ["O", 0.2346, 0.4598, 0.8701], ["O", 0.1477, 0.3705, 0.751], ["Sn", 0.4, 0.6024, 0.7474], ["O", 0.4417, 0.9436, 0.5638], ["Sn", 0.7587, 0.9666, 0.7311], ["Sn", 0.3894, 0.3516, 0.8538], ["Sn", 0.2294, 0.9143, 0.7712], ["O", 0.9072, 0.3771, 0.6155], ["O", 0.4328, 0.6702, 0.6889], ["Sn", 0.6411, 0.203, 0.6571], ["Sc", 0.6054, 0.8807, 0.5508], ["O", 0.9766, 0.6969, 0.7432], ["Sn", 0.0843, 0.8817, 0.868], ["Sc", 0.8876, 0.8964, 0.538], ["O", 0.5753, 0.2405, 0.9563], ["O", 0.0355, 0.0367, 0.8927], ["O", 0.0878, 0.8743, 0.8058], ["O", 0.355, 0.8679, 0.4593], ["O", 0.0346, 0.2467, 0.9501], ["O", 0.4091, 0.5084, 0.5988], ["O", 0.3071, 0.7904, 0.6146], ["Sc", 0.551, 0.8442, 0.7881], ["O", 0.1624, 0.8603, 0.7139], ["O", 0.8023, 0.8274, 0.6862], ["Sn", 0.8601, 0.6362, 0.8823], ["O", 0.2753, 0.9449, 0.8702], ["O", 0.0464, 0.79, 0.5574], ["O", 0.0119, 0.1919, 0.8148], ["Sn", 0.7162, 0.1852, 0.5431], ["O", 0.6653, 0.634, 0.8761], ["Sc", 0.4899, 0.368, 0.567], ["Sc", 0.8921, 0.7745, 0.7956], ["O", 0.919, 0.8061, 0.859], ["O", 0.7625, 0.1764, 0.8779], ["Sn", 0.9891, 0.8227, 0.6965], ["O", 0.8412, 0.6086, 0.6403], ["O", 0.3789, 0.5557, 0.9518], ["Sc", 0.1237, 0.3506, 0.8145], ["O", 0.8634, 0.3779, 0.4586], ["O", 0.789, 0.1199, 0.7662], ["O", 0.7367, 0.0045, 0.5451], ["Sc", 0.3158, 0.3178, 0.7441], ["O", 0.5786, 0.6977, 0.5472], ["O", 0.9874, 0.0364, 0.5776], ["O", 0.6575, 0.3969, 0.7872], ["O", 0.7555, 0.3428, 0.6811], ["O", 0.9354, 0.9488, 0.7405], ["O", 0.1752, 0.4838, 0.9591], ["Sn", 0.9427, 0.3499, 0.6784], ["O", 0.1484, 0.0691, 0.7486], ["O", 0.5217, 0.1912, 0.556], ["O", 0.3624, 0.3424, 0.9852], ["O", 0.7765, 0.0785, 0.678], ["O", 0.5267, 0.7563, 0.9443], ["O", 0.6641, 0.3985, 0.5603], ["Sc", 0.7424, 0.4575, 0.6184], ["O", 0.6688, 0.5294, 0.9611], ["O", 0.068, 0.5499, 0.5758], ["O", 0.7919, 0.8027, 0.4956], ["O", 0.7579, 0.178, 0.607], ["Sc", 0.5426, 0.5787, 0.9191], ["O", 0.2101, 0.0316, 0.541], ["O", 0.8912, 0.244, 0.5348], ["Sn", 0.6457, 0.5486, 0.8199], ["O", 0.4222, 0.4411, 0.7167], ["O", 0.403, 0.9134, 0.004], ["O", 0.5187, 0.0078, 0.4912], ["Sc", 0.4775, 0.5052, 0.6577], ["O", 0.3249, 0.1741, 0.7074], ["Sn", 0.083, 0.5477, 0.7419], ["Sn", 0.7322, 0.2841, 0.7483], ["Sc", 0.4025, 0.6756, 0.5743], ["Sc", 0.1303, 0.6493, 0.5219], ["O", 0.0668, 0.7134, 0.9563], ["Sn", 0.6204, 0.1261, 0.9121], ["Sn", 0.9388, 0.1735, 0.8731], ["O", 0.3568, 0.5058, 0.7995], ["O", 0.2971, 0.6583, 0.53], ["Sn", 0.9085, 0.0862, 0.6334], ["O", 0.0242, 0.4984, 0.6866], ["O", 0.1148, 0.2972, 0.5515], ["O", 0.4723, 0.1949, 0.8753], ["O", 0.3486, 0.3928, 0.4429], ["O", 0.2555, 0.249, 0.8924], ["O", 0.537, 0.8697, 0.8468], ["O", 0.6764, 0.2204, 0.4833], ["Sn", 0.3881, 0.0815, 0.5289], ["O", 0.8795, 0.8715, 0.9807], ["O", 0.0308, 0.4994, 0.4973], ["Sn", 0.064, 0.1429, 0.529], ["O", 0.7382, 0.8517, 0.7815], ["O", 0.6222, 0.5897, 0.638], ["O", 0.9763, 0.0026, 0.4945], ["O", 0.2965, 0.2775, 0.8073], ["O", 0.831, 0.5456, 0.5563], ["O", 0.515, 0.0802, 0.6544], ["O", 0.0279, 0.9616, 0.6538], ["O", 0.147, 0.7121, 0.8744], ["Sn", 0.7155, 0.744, 0.6387], ["Sn", 0.9729, 0.4065, 0.5539], ["O", 0.3962, 0.9785, 0.773], ["O", 0.016, 0.1881, 0.671], ["Sn", 0.4584, 0.0574, 0.7172], ["O", 0.2842, 0.8253, 0.9441], ["O", 0.3548, 0.9267, 0.6885], ["O", 0.5852, 0.207, 0.7204], ["O", 0.5857, 0.9394, 0.7298], ["O", 0.3753, 0.6732, 0.8807], ["O", 0.076, 0.7346, 0.6492], ["Sc", 0.1521, 0.9243, 0.5929], ["Sn", 0.9674, 0.6736, 0.6024], ["O", 0.5534, 0.6563, 0.7795], ["Sn", 0.1348, 0.3595, 0.9167], ["O", 0.8606, 0.3862, 0.9832], ["O", 0.6761, 0.6058, 0.4638], ["O", 0.1157, 0.1539, 0.464], ["Sc", 0.9821, 0.1306, 0.7573], ["O", 0.1334, 0.7121, 0.4637], ["O", 0.4818, 0.0035, 0.9191], ["O", 0.5266, 0.4583, 0.865]]}, "structure_after_r2scan": {"lattice_angstrom": [[11.229, 0.0, 0.0], [0.0, 11.229, 0.0], [0.0, 0.0, 31.764]], "sites_fractional": [["Ge", 0.023, 0.0316, 0.4411], ["Ge", 0.2652, 0.2492, 0.4457], ["Ge", 0.9822, 0.4655, 0.4438], ["Ge", 0.2467, 0.7688, 0.4347], ["Ge", 0.4724, 0.9574, 0.4391], ["Ge", 0.7547, 0.2701, 0.4389], ["Ge", 0.4759, 0.4728, 0.4461], ["Ge", 0.7469, 0.7365, 0.4462], ["Ge", 0.3773, 0.1183, 0.3984], ["Ge", 0.3714, 0.6209, 0.4006], ["Ge", 0.8673, 0.1235, 0.3984], ["Ge", 0.887, 0.626, 0.4016], ["Si", 0.1283, 0.3645, 0.4001], ["Si", 0.1275, 0.8928, 0.3934], ["Si", 0.6204, 0.383, 0.3975], ["Si", 0.626, 0.8617, 0.399], ["Si", 0.253, 0.0063, 0.3515], ["Si", 0.2458, 0.4959, 0.3559], ["Si", 0.7451, 0.9942, 0.3554], ["Si", 0.7509, 0.5054, 0.3557], ["Ge", 0.9997, 0.249, 0.3544], ["Ge", 0.003, 0.7555, 0.3544], ["Ge", 0.5023, 0.2508, 0.3544], ["Ge", 0.4979, 0.7442, 0.3543], ["Ge", 0.1264, 0.1236, 0.3093], ["Ge", 0.3736, 0.3764, 0.3093], ["Ge", 0.1264, 0.6236, 0.3093], ["Ge", 0.3736, 0.8764, 0.3093], ["Ge", 0.6264, 0.1236, 0.3093], ["Ge", 0.8736, 0.3764, 0.3093], ["Ge", 0.6264, 0.6236, 0.3093], ["Ge", 0.8736, 0.8764, 0.3093], ["Ge", 0.0014, 0.9986, 0.2641], ["Ge", 0.2486, 0.2514, 0.2641], ["Ge", 0.0014, 0.4986, 0.2641], ["Ge", 0.2486, 0.7514, 0.2641], ["Ge", 0.5014, 0.9986, 0.2641], ["Ge", 0.7486, 0.2514, 0.2641], ["Ge", 0.5014, 0.4986, 0.2641], ["Ge", 0.7486, 0.7514, 0.2641], ["Ge", 0.3736, 0.1236, 0.22], ["Ge", 0.3736, 0.6236, 0.22], ["Ge", 0.8736, 0.1236, 0.22], ["Ge", 0.8736, 0.6236, 0.22], ["Si", 0.1264, 0.3764, 0.22], ["Si", 0.1264, 0.8764, 0.22], ["Si", 0.6264, 0.3764, 0.22], ["Si", 0.6264, 0.8764, 0.22], ["Si", 0.2486, 0.9986, 0.1768], ["Si", 0.2486, 0.4986, 0.1768], ["Si", 0.7486, 0.9986, 0.1768], ["Si", 0.7486, 0.4986, 0.1768], ["Ge", 0.0014, 0.2514, 0.1768], ["Ge", 0.0014, 0.7514, 0.1768], ["Ge", 0.5014, 0.2514, 0.1768], ["Ge", 0.5014, 0.7514, 0.1768], ["Ge", 0.1264, 0.1236, 0.1326], ["Ge", 0.3736, 0.3764, 0.1326], ["Ge", 0.1264, 0.6236, 0.1326], ["Ge", 0.3736, 0.8764, 0.1326], ["Ge", 0.6264, 0.1236, 0.1326], ["Ge", 0.8736, 0.3764, 0.1326], ["Ge", 0.6264, 0.6236, 0.1326], ["Ge", 0.8736, 0.8764, 0.1326], ["Ge", 0.0025, 0.0046, 0.0846], ["Ge", 0.2419, 0.2493, 0.0852], ["Ge", 0.0018, 0.4993, 0.0852], ["Ge", 0.2467, 0.7512, 0.0855], ["Ge", 0.5129, 0.9895, 0.088], ["Ge", 0.7485, 0.2473, 0.0866], ["Ge", 0.4968, 0.5052, 0.0873], ["Ge", 0.7542, 0.7451, 0.0867], ["Ge", 0.3934, 0.1258, 0.0477], ["Ge", 0.3693, 0.6232, 0.0391], ["Ge", 0.8692, 0.1224, 0.0378], ["Ge", 0.8682, 0.6177, 0.0387], ["Si", 0.1337, 0.3868, 0.0395], ["Si", 0.1289, 0.8797, 0.0398], ["Si", 0.6249, 0.3809, 0.0467], ["Si", 0.6436, 0.8754, 0.0422], ["Si", 0.2673, 0.9285, 0.9835], ["Si", 0.2929, 0.4769, 0.9883], ["Si", 0.7743, 0.9725, 0.9941], ["Si", 0.7473, 0.4783, 0.997], ["Ge", 0.9703, 0.2853, 0.9996], ["Ge", 0.9846, 0.7681, 0.9996], ["Ge", 0.4903, 0.2703, 0.0017], ["Ge", 0.491, 0.7799, 0.001], ["O", 0.2344, 0.0121, 0.6284], ["Sc", 0.1513, 0.0634, 0.6807], ["O", 0.8012, 0.6092, 0.8134], ["O", 0.8253, 0.7994, 0.5917], ["Sn", 0.3238, 0.0938, 0.9049], ["O", 0.5543, 0.344, 0.6295], ["Sn", 0.4208, 0.8404, 0.8951], ["Sn", 0.2456, 0.6266, 0.8309], ["Sn", 0.6666, 0.5513, 0.5215], ["O", 0.2171, 0.618, 0.7194], ["O", 0.0921, 0.5445, 0.8048], ["O", 0.9007, 0.2816, 0.7392], ["O", 0.5097, 0.4665, 0.5024], ["O", 0.3286, 0.2196, 0.4979], ["Sc", 0.2108, 0.6635, 0.9298], ["O", 0.302, 0.7523, 0.7865], ["Sc", 0.2594, 0.753, 0.6739], ["O", 0.2546, 0.0598, 0.9623], ["O", 0.7107, 0.0275, 0.9535], ["Sc", 0.4182, 0.9308, 0.6261], ["O", 0.002, 0.3527, 0.8719], ["O", 0.579, 0.8419, 0.6125], ["O", 0.2259, 0.4584, 0.868], ["O", 0.1361, 0.3695, 0.7513], ["Sn", 0.3856, 0.5941, 0.7439], ["O", 0.4329, 0.936, 0.5616], ["Sn", 0.7404, 0.9588, 0.7299], ["Sn", 0.3774, 0.3465, 0.8545], ["Sn", 0.2124, 0.9169, 0.7684], ["O", 0.8944, 0.3741, 0.6149], ["O", 0.4175, 0.6551, 0.6849], ["Sn", 0.6274, 0.1976, 0.6559], ["Sc", 0.5998, 0.8747, 0.5449], ["O", 0.9661, 0.694, 0.7434], ["Sn", 0.0689, 0.881, 0.8684], ["Sc", 0.8818, 0.8916, 0.5369], ["O", 0.5645, 0.2481, 0.9539], ["O", 0.0188, 0.0309, 0.8953], ["O", 0.0771, 0.893, 0.8067], ["O", 0.352, 0.8683, 0.46], ["O", 0.0182, 0.247, 0.9454], ["O", 0.4027, 0.499, 0.5953], ["O", 0.2975, 0.7828, 0.611], ["Sc", 0.5264, 0.841, 0.7867], ["O", 0.1501, 0.8636, 0.7116], ["O", 0.7855, 0.8193, 0.686], ["Sn", 0.8417, 0.6348, 0.8797], ["O", 0.2652, 0.9483, 0.8741], ["O", 0.0403, 0.7824, 0.5564], ["O", 0.9998, 0.1885, 0.82], ["Sn", 0.7075, 0.1802, 0.5413], ["O", 0.6497, 0.6307, 0.8741], ["Sc", 0.4791, 0.3633, 0.5608], ["Sc", 0.8702, 0.7727, 0.7934], ["O", 0.906, 0.8027, 0.8562], ["O", 0.7586, 0.1789, 0.8816], ["Sn", 0.9743, 0.8183, 0.6968], ["O", 0.8299, 0.6043, 0.6381], ["O", 0.3665, 0.5537, 0.9511], ["Sc", 0.1131, 0.3518, 0.8148], ["O", 0.857, 0.377, 0.4594], ["O", 0.7659, 0.1093, 0.7673], ["O", 0.7313, 0.9999, 0.5453], ["Sc", 0.3013, 0.3086, 0.7433], ["O", 0.5739, 0.6902, 0.5453], ["O", 0.9822, 0.0278, 0.5772], ["O", 0.6511, 0.3925, 0.7853], ["O", 0.743, 0.3359, 0.6815], ["O", 0.9136, 0.9323, 0.7447], ["O", 0.1621, 0.4895, 0.9581], ["Sn", 0.9283, 0.34, 0.6775], ["O", 0.1226, 0.0716, 0.7458], ["O", 0.5176, 0.1846, 0.5546], ["O", 0.356, 0.3457, 0.9852], ["O", 0.7624, 0.0742, 0.6774], ["O", 0.5167, 0.7565, 0.9441], ["O", 0.6552, 0.3928, 0.5582], ["Sc", 0.7304, 0.4527, 0.6158], ["O", 0.6603, 0.5298, 0.961], ["O", 0.0587, 0.5437, 0.5763], ["O", 0.7733, 0.8017, 0.4966], ["O", 0.745, 0.1727, 0.6058], ["Sc", 0.5305, 0.5782, 0.9199], ["O", 0.2081, 0.0301, 0.5403], ["O", 0.883, 0.2372, 0.5347], ["Sn", 0.6293, 0.5447, 0.8177], ["O", 0.404, 0.4308, 0.7147], ["O", 0.3967, 0.9149, 0.0068], ["O", 0.5208, 0.9985, 0.4908], ["Sc", 0.4658, 0.494, 0.6546], ["O", 0.3044, 0.1665, 0.7048], ["Sn", 0.0715, 0.5453, 0.7415], ["Sn", 0.7176, 0.2731, 0.7468], ["Sc", 0.3995, 0.6682, 0.5722], ["Sc", 0.1253, 0.64, 0.5208], ["O", 0.0573, 0.722, 0.9535], ["Sn", 0.6141, 0.1259, 0.9134], ["Sn", 0.9348, 0.1806, 0.8802], ["O", 0.3419, 0.5072, 0.7973], ["O", 0.2925, 0.6505, 0.5287], ["Sn", 0.8899, 0.0784, 0.63], ["O", 0.0012, 0.4909, 0.6889], ["O", 0.105, 0.2898, 0.5531], ["O", 0.4629, 0.192, 0.8751], ["O", 0.3398, 0.3933, 0.4443], ["O", 0.2498, 0.2521, 0.8963], ["O", 0.5183, 0.8676, 0.8456], ["O", 0.6707, 0.2168, 0.4819], ["Sn", 0.3872, 0.075, 0.526], ["O", 0.8745, 0.8751, 0.9809], ["O", 0.0278, 0.4911, 0.4971], ["Sn", 0.0563, 0.1372, 0.5286], ["O", 0.7134, 0.8428, 0.7804], ["O", 0.6104, 0.5843, 0.6358], ["O", 0.9737, 0.9953, 0.4939], ["O", 0.2842, 0.2751, 0.8077], ["O", 0.8231, 0.5391, 0.5542], ["O", 0.4994, 0.0766, 0.6518], ["O", 0.9971, 0.9617, 0.6585], ["O", 0.1381, 0.7151, 0.8729], ["Sn", 0.7054, 0.7382, 0.6363], ["Sn", 0.9644, 0.4011, 0.5532], ["O", 0.3757, 0.9837, 0.7706], ["O", 0.0087, 0.1878, 0.6611], ["Sn", 0.4382, 0.0495, 0.7132], ["O", 0.279, 0.8252, 0.9467], ["O", 0.3639, 0.8997, 0.6862], ["O", 0.5683, 0.2021, 0.7188], ["O", 0.5679, 0.9402, 0.7304], ["O", 0.363, 0.6743, 0.8802], ["O", 0.0627, 0.7326, 0.6493], ["Sc", 0.1588, 0.9118, 0.5866], ["Sn", 0.9595, 0.67, 0.6016], ["O", 0.5364, 0.6504, 0.777], ["Sn", 0.1256, 0.3672, 0.9159], ["O", 0.852, 0.3858, 0.9819], ["O", 0.6716, 0.6018, 0.4618], ["O", 0.11, 0.1526, 0.4648], ["Sc", 0.9599, 0.1143, 0.7654], ["O", 0.1282, 0.7159, 0.4653], ["O", 0.4762, 0.0035, 0.9206], ["O", 0.5121, 0.4565, 0.8632]]}, "definitions": "The barrier for holes is the channel's valence edge less the insulator's, and that for electrons is the insulator's conduction edge less the channel's. By our own rule, the glass's valence edge passes over one filled level for every 20 anions, which in oxides usually puts it 0.2 to 0.7 eV under the highest, and with nitrogen can put it further. Its conduction edge passes over up to as many empty levels that are spread over fewer than ten atoms.", "notes_on_the_results": {"why_null": "Most of this design's stacks have no gap, so charge can cross their interfaces and pin the line-up. The mean barriers are left null, as are those of each stack with no gap."}, "run_times": ["r²SCAN and HSE06 on the channel's crystal in our DFT code (8 atoms): 227 s on 16 vCPUs (AMD EPYC).", "melt, quench and vibrations of the glass with PET-MAD, 6 runs (112 atoms): 2,767 to 2,899 s each on 4 vCPUs (AMD EPYC).", "r²SCAN relaxation of the glass in our DFT code, 6 runs (112 atoms): 122 to 1,559 s each on 16 vCPUs (AMD EPYC, Intel Xeon).", "levels of the glass in our DFT code, once with HSE06 and twice with dielectric-dependent PBE0, 6 runs (112 atoms): 342 to 696 s each on 16 vCPUs (AMD EPYC, Intel Xeon).", "melt and quench of the insulator on the channel with PET-MAD, 10 runs (230 atoms): 563 to 1,586 s each on 16 vCPUs (AMD EPYC, Intel Xeon).", "r²SCAN relaxation of the stack in our DFT code, 10 runs (230 atoms): 217 to 622 s each on 16 vCPUs (AMD EPYC)."]}